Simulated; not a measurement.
{"property": "adsorption energy", "adsorbate": "MoO2Cl2", "adsorbate_name": "dichlorodioxomolybdenum", "adsorbate_formula": "Cl2MoO2", "surface": "bare ZrN(100)", "series": ["Adsorption of MoO2Cl2 on the bare (100) faces of cubic nitrides and carbides, changing the compound"], "definition": "The energy of the slab with one adsorbate, less those of the relaxed clean slab and the free adsorbate, so that a negative one means binding. It has no zero-point, thermal or spin–orbit term.", "method": "Plane-wave PAW DFT, with a dipole correction and Gaussian smearing of 0.2 eV, extrapolated to none. r²SCAN+rVV10 relaxed the slabs at a cutoff of 570 eV with a shifted 2×2 mesh, and their energies are single points with a Γ-centred 3×3 mesh. rev-vdW-DF2 and vdW-DF2 each relaxed the lowest structure and its references again, with no search of its own (so a looser form may be lower in it) and with the slab scaled to its own lattice, at 510 eV (570 for vdW-DF2). The free adsorbate is in a box, at Γ with 0.01 eV of smearing. The DFT code's cutoffs are the middle of a smooth edge, and its single points have its search for lower electronic states. The slab's runs have no spin, and that with the adsorbate was tested for a magnetic state.", "slab": "The slab was cut from the bulk crystal, with 4 atomic layers. The lowest 2 are held at the bulk's places. Its cell has 52 Zr and 52 N, and one adsorbate on one side, which is 0.73 per nm².", "search": "The learned potential PET-MAD with D3 and another learned potential proposed poses from 208 starts and 48 further moves. DFT took a few steps in 7 trials, and went on to relax 1. The search was for the whole molecule, and didn't look for its reactions, whose products may lie much lower. Starts were put in contact, so a barrier may lie between the gas and a structure here.", "known_errors": "Against 5 measured energies of small molecules on RuO₂, IrO₂ and TiN, r²SCAN+rVV10 failed our check. It missed them by 0.47 eV on average (41% of their mean), mostly binding too strongly. The other methods' errors in the energies were 31% in rev-vdW-DF2, 17% in vdW-DF2 and 36% in RPBE. None of those adsorbates had Cl or Mo. Against the RPA on its own structures, on Cu, Ru, Mo and TiN, r²SCAN+rVV10 bound molecules more strongly by 0.42 eV on average (44%, in 38 cases), and atoms and radicals by 0.45 eV (12%, in 17). rev-vdW-DF2 did so by 21% and 13%. In 70 random cases, two searches that were at least as thorough as this one differed by over 0.05 eV in five (by up to 1.2 eV, or about 50%), and in a sixth only one of them found a minimum with the molecule whole. So a lower structure is missed in a few per cent or more. In 25 cases, 1.3 to 2 times the area moved the energy by 0.02 eV on average (1%), and 0.19 at most. On ten metallic faces two more held layers moved CO's and O's energies by 0.06 eV on average (2%), and by 0.13 at most.", "adsorption_energy_eV": {"r²SCAN+rVV10": -6.65, "rev-vdW-DF2": -5.78, "vdW-DF2": -5.64}, "agreement": "The 3 functionals agree on the sign. They span 1.01 eV, or 15% of r²SCAN+rVV10's value.", "log10_of_the_desorption_rate_per_s": {"about": "Only an estimate, which takes the binding energy for the barrier. Its prefactor of 1e16 per second is assumed, and could be off by two or three powers of ten. Each 0.1 eV of error in the energy is about another, and r²SCAN+rVV10 mostly binds too strongly, so the true rate is probably higher, and may lie outside the range. A reaction may come first.", "150 °C": {"r²SCAN+rVV10": -63, "range_over_the_functionals": [-63, -51]}, "300 °C": {"r²SCAN+rVV10": -42, "range_over_the_functionals": [-42, -34]}}, "in_r²SCAN+rVV10": {"geometry": {"about": "A bond here is a distance within 0.4 Å of the sum of two covalent radii, or 0.3 Å with H.", "binding": "2 of its O are each bonded to 1 Zr of the surface; 2 of its Cl are each bonded to 1 Zr of the surface; its Mo is bonded to 1 N of the surface.", "bonds_to_the_surface": {"adsorbate O (which had bonds to 1 Mo) to surface Zr (which had 5 N among its neighbours)": {"ang": [2.0, 2.05], "bond_index_ICOBI": [0.85, 0.73]}, "adsorbate Cl (which had bonds to 1 Mo) to surface Zr (which had 5 N among its neighbours)": {"ang": [2.55, 2.56], "bond_index_ICOBI": [0.54, 0.52]}, "adsorbate Mo (which had bonds to 2 Cl and 2 O) to surface N (which had bonds to 5 Zr)": {"ang": [2.11], "bond_index_ICOBI": [0.57]}}, "height_of_its_lowest_Mo_over_the_outermost_N_and_Zr_ang": 2.05, "its_most_changed_bonds_free_and_adsorbed_ang": {"Mo–Cl": [[2.249, 2.606], [2.249, 2.537]], "Mo–O": [[1.675, 1.908], [1.675, 1.867]]}, "largest_move_in_the_slab_but_for_H_ang": {"Zr": 0.29}, "shortest_distance_to_its_periodic_images_ang": 7.43}, "parts_of_the_energy_eV": {"straining_the_slab": 1.53, "straining_the_adsorbate": 5.9, "joining_the_two_in_those_shapes": -14.08}, "rVV10's_term_within_the_whole_eV": -0.54, "bader_charges_e": {"net_on_the_adsorbate's_atoms": -2.0, "at_its_closest_bonds_before_and_after": {"adsorbate O (which had bonds to 1 Mo)": [-0.75, -1.12], "adsorbate Cl (which had bonds to 1 Mo)": [-0.48, -0.72], "surface Zr (which had 5 N among its neighbours)": [1.99, 2.22], "adsorbate Mo (which had bonds to 2 Cl and 2 O)": [2.46, 1.63]}}, "dipole_of_the_free_adsorbate_debye": 1.22, "work_function_clean_and_covered_eV": [2.29, 3.61], "d_band_centre_of_the_clean_site_from_the_fermi_level_eV": {"Zr": 1.4}, "vibrations": {"about": "Harmonic and unscaled. The slab is fixed but for atoms bonded to the adsorbate (unless 6.5 or more times as heavy as their partner), so some modes are partly the slab's. The zero-point change is with all of it fixed. The adsorbed list has only modes with over 12% of their kinetic energy on the adsorbate, so it may lack the Mo–N stretching against the surface, in which mostly the slab's lighter atom moves. Modes against the surface are rough, and those under 100 cm⁻¹ aren't listed.", "free_per_cm": [1036, 1007, 458, 440, 344, 240, 207, 177, 117], "adsorbed_per_cm": [693, 646, 475, 466, 397, 304, 285, 276, 246, 225, 210, 205, 203, 195, 185, 180, 166, 164, 150, 136, 127, 124], "change_of_zero_point_energy_on_adsorption_eV": 0.01}, "structure": {"about": "In Å, from the slab's nearest atom, with z along the outward normal.", "cell_ang": [[11.67, 0.0, 0.0], [0.0, 11.67, 0.0], [0.0, 0.0, 28.0]], "adsorbate": ["Mo 2.13 0.69 1.84", "O 1.83 2.52 2.02", "O 0.31 0.12 1.98", "Cl 2.71 -1.78 2.44", "Cl 4.56 1.04 2.46"], "nearest_atoms_of_the_slab": ["Zr 0.00 0.00 0.00", "Zr 1.83 2.71 -0.02", "N 2.26 0.42 -0.25", "Zr 2.73 -1.81 -0.11", "Zr 4.51 0.92 -0.09", "N -0.47 2.27 -0.25", "N 0.46 -2.25 -0.23", "N 4.07 3.18 -0.24", "N 1.36 4.97 -0.19", "N -2.24 -0.44 -0.19", "N 6.78 1.36 -0.21", "N 3.16 -4.05 -0.21", "N 4.97 -1.34 -0.22"]}}, "as_the_other_functionals_relaxed_it": {"rev-vdW-DF2": {"lattice_longer_by_percent": 0.0, "bond_from_its_O_to_Zr_ang": 2.06}, "vdW-DF2": {"lattice_longer_by_percent": 2.4, "bond_from_its_O_to_Zr_ang": 2.01}}, "orbital_levels_from_the_vacuum_eV": {"about": "An empty level within 1.2 eV of the vacuum is left out.", "r²SCAN+rVV10": {"free_adsorbate": {"highest_filled": -8.68, "lowest_empty": -4.51}}}, "runs_below": "They are those on the slab with its adsorbate, and any that ran out of memory. The references' had like inputs, and are left out with their warnings. The first steps were stopped after six on purpose, which the DFT code can call a failure.", "run_times": ["relaxations with a learned potential, and not DFT (109 atoms): 32 s on one shared H100.", "search for poses with the learned potential PET-MAD-S 1.6.0 and D3 (109 atoms): 570 s on 16 vCPUs (Intel Xeon).", "r²SCAN+rVV10 first steps from several poses in the DFT code, 2 runs (109 atoms): 891 to 1,403 s each on 8 vCPUs (AMD EPYC, Intel Xeon).", "r²SCAN+rVV10 relaxation (109 atoms): 394 s on 8 vCPUs (Intel Xeon).", "r²SCAN+rVV10 forces at displaced structures, for vibrations, in the DFT code (109 atoms): 6,580 s on 8 vCPUs (Intel Xeon).", "r²SCAN+rVV10 single point (109 atoms): 3,003 s on 32 vCPUs (Intel Xeon).", "rev-vdW-DF2 relaxation (109 atoms): 388 s on 8 vCPUs (Intel Xeon).", "rev-vdW-DF2 single point (109 atoms): 136 s on 16 vCPUs (Intel Xeon).", "vdW-DF2 relaxation (109 atoms): 601 s on 8 vCPUs (Intel Xeon).", "vdW-DF2 single point (109 atoms): 150 s on 16 vCPUs (Intel Xeon)."]}